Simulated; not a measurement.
{"formula": "NaAlTe2", "space_group": "I4/mcm", "property": "spin–orbit splittings at the band edges", "method": {"name": "r²SCAN with spin–orbit coupling", "program": "dft", "known_error": "In our tests on 11 semiconductors with no atom heavier than tellurium, r²SCAN's split-off energies were typically 5% under the measured ones (in Carrier and Wei, arXiv:cond-mat/0403409), while its gaps are usually too narrow, and its spin splittings have had only one test against measurement (Sakano et al., arXiv:1205.3005)."}, "notes": ["The bands, and so the gap, were made self-consistent with spin–orbit coupling, with no atom moved.", "The crystal has an inversion, which with time reversal keeps every level twofold, so no band's spins are split.", "Coordinates of k are in the reciprocal axes of the conventional cell.", "The remaining notes are on the crystal's structure and ground state.", "The gap in r²SCAN+rVV10 is typically 20 to 30% too narrow, by our tests."], "structure": {"cell": {"a": 8.2, "c": 6.823}, "sites": [["Na", "4a", 0, 0, 0.25], ["Al", "4b", 0, 0.5, 0.25], ["Te", "8h", 0.1738, 0.6738, 0]], "relaxed_in": "r²SCAN+rVV10", "starting_structure": "a calculated one from the Materials Project"}, "values": {"r²SCAN_gap_without_the_coupling_eV": 1.75, "r²SCAN_gap_with_the_coupling_eV": 1.67, "valence_top_at": "near k = (0.25, 0.25, 0)", "conduction_bottom_at": "zone-boundary point k = (1, 0, 0)", "valence_spin_splitting_meV": 0, "valence_spin_splitting_coefficient_α_eV_Å": 0, "conduction_spin_splitting_meV": 0, "conduction_spin_splitting_coefficient_α_eV_Å": 0}, "ground_state": {"method": "r²SCAN+rVV10", "program": "dft", "energy_above_hull_meV_per_atom": 0, "magnetic_order": "none"}, "notes_on_the_results": {"notes": ["Without the coupling, the valence edge at the zone-boundary point k = (1, 0, 0) has three levels within 938 meV. With it, the second pair of levels there lies 722 meV lower than the first, and the third 1.21 eV lower. The closest fit to one threefold level has a split-off energy of 584 meV. That doesn't count as a value, since levels so far apart may be unrelated, and fit by chance.", "Without the coupling, the conduction edge isn't a threefold level that lies clear of the other bands, so it gets no split-off energy."]}, "run_times": {"this_property": ["r²SCAN single point, 2 runs (8 atoms): 4 s (45 k-points) and 9 s (192 k-points) on 4 vCPUs (Intel Xeon 6975P-C).", "r²SCAN single point with band energies, 3 runs (8 atoms, 45 k-points): from 5 s (bands at 8 k-points) to 8 s (bands at 16 k-points) on 4 vCPUs, summing to 19 s.", "r²SCAN+SOC single point with band energies (8 atoms, 45 k-points, with a search for the band edges over many further k-points): 10 s on 16 vCPUs (AMD EPYC).", "Together these used 4.8 vCPU-minutes."]}}